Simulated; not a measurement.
{"formula": "Sc2Ru5InSi2", "space_group": "P4/mbm", "property": "orbital make-up of the electronic states", "method": {"name": "r²SCAN, with Löwdin's projections of the states", "program": "our DFT code", "known_error": "In our tests on 61 crystals, our DFT code and VASP agreed within 0.05 eV on a centre and 1 point on a share nine times in ten, but another choice of orbitals often changes a share by 10 to 60% of itself, and typically moves a centre by 0.1 eV, or by 0.3 for an early metal's d and 0.7 for a metal's p."}, "notes": ["Our DFT code projects the states on free atoms' orbitals, made orthogonal by Löwdin's method, and our own script averages over energy, so counts and shares are approximate.", "A shell's centre is the mean energy of the middle 80% of its filled states, over all its element's atoms, and its marks are the means around their 10% and 90% points. Its count includes its share of the bonds, so a formally empty shell has one too.", "Energies are from the Fermi level, and states are counted down to −12 eV, or −17 for Sc 3d, In 5s, In 5p and Si 3p. A shell may have gaps between its marks, so its centre is a mean and needn't be a level. Weight in a distant band can pull a mark far out, and the centre too.", "Densities of states are of both spins, and are converged to about 5%, except beside narrow peaks and in dips. Those at the Fermi level are averaged over about 0.1 eV, so beside a steep edge they take in its tail.", "The rest of the states lies in shells that aren't named, such as most elements' outer s, or in no orbital, as between the atoms. Most metals' empty p shells aren't projected on, so their neighbours' counts and shares take in part of that weight.", "The d shell of Sc is wide enough to take in part of the neighbours' states, so its weight in the filled states and at the Fermi level can be too high.", "These states are calculated without spin–orbit coupling, which would split In 5p."], "structure": {"cell": {"a": 9.806, "c": 3.226}, "sites": [["Sc", "4g", 0.1727, 0.6727, 0], ["Ru", "2c", 0, 0.5, 0.5], ["Ru", "8j", 0.0711, 0.212, 0.5], ["In", "2a", 0, 0, 0], ["Si", "4g", 0.3731, 0.8731, 0]], "relaxed_in": "r²SCAN", "starting_structure": "a calculated one from the Alexandria database"}, "values": {"filled_shells": {"Sc 3d": {"electrons_per_atom": 1.7, "centre_eV": -1.96, "lower_mark_eV": -5.0, "upper_mark_eV": -0.4}, "Ru 4d": {"electrons_per_atom": 7.6, "centre_eV": -2.16, "lower_mark_eV": -4.7, "upper_mark_eV": -0.5}, "In 5s": {"electrons_per_atom": 1.0, "centre_eV": -6.25, "lower_mark_eV": -7.5, "upper_mark_eV": -3.6}, "In 5p": {"electrons_per_atom": 2.2, "centre_eV": -2.91, "lower_mark_eV": -6.0, "upper_mark_eV": -0.8}, "Si 3p": {"electrons_per_atom": 2.6, "centre_eV": -4.13, "lower_mark_eV": -5.8, "upper_mark_eV": -1.6}}, "states_at_the_fermi_level_per_eV_per_atom": 0.63, "mean_states_per_eV_per_atom_in_ranges_from_the_fermi_level": {"−1.5 to 0 eV": 1.17, "−0.3 to 0 eV": 0.74, "0 to 0.3 eV": 0.41, "0 to 1.5 eV": 0.32}, "shares_at_the_fermi_level_percent": {"Ru 4d": 74, "Sc 3d": 10, "Si 3p": 4, "In 5p": 3, "the rest": 9}, "states_at_the_fermi_level_per_eV_per_atom_of_its_element": {"Sc 3d": 0.31, "Ru 4d": 0.93, "In 5s": 0.014, "In 5p": 0.19, "Si 3p": 0.11}}, "ground_state": {"method": "r²SCAN", "program": "our DFT code", "energy_above_hull_meV_per_atom": 5, "magnetic_order": "none"}, "notes_on_the_results": {"notes": ["Within 1.5 eV of the Fermi level the density of states, per eV and atom and averaged over about 0.1 eV, is highest (1.57) at −1.05 eV. Within 1.5 eV of the Fermi level it is lowest (0.12) at +1.05 eV."]}, "run_times": {"this_property": ["Our DFT code, r²SCAN single point with density of states (20 atoms, 176 k-points, 980-point k-mesh for the density of states): 50 s on 16 vCPUs (AMD EPYC)."]}}